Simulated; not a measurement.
{"formula": "Mg2Co2Si", "space_group": "P4/mbm", "property": "magnetic ground state among collinear orders", "method": {"name": "r²SCAN", "program": "dft", "known_error": "On metals of V to Ni other than oxides and halides in our tests, it told rightly whether a magnet has a net moment or is an antiferromagnet in 82 of 96, made strong magnets' net moments 14% too large on average, and gave moments to 13 of 22 that have no magnetic order. Its competing phases and elements may have used any of our builds. Put on one zero, their energies agreed within 0.13 meV per atom in nine of ten, but about one magnetic run in fifty ended in another state."}, "notes": ["The moments are spins alone, and a site's is that within a sphere whose radius is about 0.4 of its atom's shortest bond.", "r²SCAN puts the magnetic metals Cr, Fe and Co too low in energy beside many of their compounds, so one that has been made can seem unstable, most of all where that element is among its competing phases.", "Plain r²SCAN's moments in the antiferromagnetic metals that we tested were about right where the measured ones are large, but 1 to 2 μB too high where those are about 2 μB or less. Plain r²SCAN also gives moments, small or large, to many metals that have no magnetic order."], "caution": "Some of these results are doubtful; see the notes after them.", "values": {"magnetic_order": "antiferromagnetic", "kind_of_order_is_decided_in_this_method": true, "net_moment_μB_per_formula_unit": 0.0, "site_moments_μB": {"Co": [1.03, -1.03]}, "list_of_orders": [{"order": "the ground state's order (spins opposed in all of the Co–Co pairs at 3.16 Å and all at 4.23 Å)", "energy_meV_per_magnetic_atom": -11.0}, {"order": "spins opposed in none of the Co–Co pairs at 3.16 Å and all at 4.23 Å (0.5 μB on Co)", "energy_meV_per_magnetic_atom": -0.2}, {"order": "parallel spins (0.5 μB on Co)", "energy_meV_per_magnetic_atom": 0}, {"order": "spins opposed in all of the Co–Co pairs at 3.16 Å and none at 4.23 Å (0.7 μB on Co)", "energy_meV_per_magnetic_atom": 3.2}]}, "structure": {"cell": {"a": 5.79, "c": 4.258}, "sites": [["Mg", "4g", 0.1708, 0.6708, 0], ["Co", "4h", 0.3624, 0.8624, 0.5], ["Si", "2b", 0, 0, 0.5]], "relaxed_in": "r²SCAN", "starting_structure": "a calculated one from the Alexandria database"}, "ground_state": {"method": "r²SCAN", "program": "dft", "energy_above_hull_meV_per_atom": 101}, "notes_on_the_results": {"notes": ["By their coarse meshes of k-points, the list's energies can be several meV off.", "Spins are parallel out to 2.25 Å, and opposed in all of the Co–Co pairs at 3.17 Å and in all at 4.26 Å.", "This is the lowest state found from 13 collinear starts. The list's distances and energies, per Co, are from rougher runs with fewer k-points, on the structure relaxed from parallel spins. With the two compared states relaxed and with the full k-points, this state lies 14.8 meV per Co below parallel spins. The list leaves out further states, from +5.9 up."]}}